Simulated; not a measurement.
{"material": "amorphous Si₂N₂O", "defect": "Mn in place of Si", "method": "These results are calculated by density functional theory, in the hybrid HSE06 unless a key names another functional. The film is modelled by 6 periodic cells, with no surface, which were chosen from 32 for a low energy, a wide gap and few dangling bonds. First the learned potential PET-MAD-S 1.6 quenched 1 from the melt at about 60 K/ps, with springs to keep hot anions from pairing; learned NEP potentials quenched 5 from the melt at about 4 K/ps and a chosen density, with springs against gas molecules, and the learned PET-MAD-S 1.6 annealed those. r²SCAN then aged each by keeping whichever of over 100 local disturbances lowered it, and r²SCAN+rVV10 relaxed it to zero stress. Plain r²SCAN then relaxed its atoms once more. Each site is a random Si atom of a cell. The film only relaxes about the defect, and isn't melted or annealed with it, so an impurity that was there during growth may be bonded otherwise. Our plane-wave PAW DFT code relaxed each charge at fixed volume and spin, first in r²SCAN (500 eV) from distorted starts and from the neighbouring charges' structures, and then in HSE06 (450 eV) from the best of those, at the k-point (¼, ¼, ¼), with Γ too for the band edges. Spin–orbit coupling and zero-point motion are left out. Charged cells have Kumagai and Oba's correction, and vertical levels that of Gake et al., both in our own code, with the film's dielectric constants from perturbation theory in r²SCAN, at Γ in one to three of its cells.", "known_error": "In our tests, mostly on vacancies, H and main-group guests in oxides and nitrides, a site's thermodynamic level in HSE06 moved by 0.05 eV in VASP at the same structures (root mean square), by 0.2 in a cell four times as large, and by 0.2 with 60% more starts, which moved a mean of six sites by 0.1. Most hardly moved, and a few by 1 eV or more. Those starts moved HSE06's vertical levels by 0.4 eV, and formation energies in both HSE06 and r²SCAN by 0.2, apart from two sites in Si₃N₄. Where we compared them, HSE06's gaps of such cells lay from about 1.5 eV under measured ones (SiO₂ and AlN) to about 1 over (Nb₂O₅), so whether a level near an edge is in a real film's gap isn't settled.", "check_against_measurements": "We found no measured level of an identified defect in an amorphous nitride. In HSE06, eleven vertical levels in amorphous oxides were 0.9 eV from measured absorption, photoemission and detrapping energies (root mean square), which misses our bar of 0.6, though an absorption also has the attraction that these leave out. The error in a change was 1.2 eV, against 2.1 for predicting none. HSE06's thermodynamic levels in two silicate glasses failed against redox potentials in melts: under 80% of pairs were in order, and changes were worse than predicting none. A melt compensates each charge and these cells don't, and the errors follow the defect's charge, by about 1 eV for each unit.", "definitions": "A level is the Fermi level at which two relaxed charges are equal in energy, whatever barrier lies between them. A vertical level keeps the atoms of its first charge, and has no attraction between electron and hole. Each method's edges are its own highest filled and lowest empty levels of the same cell with nothing added. They can be tail states, and they and the film's own traps can lie on the miscoordinated atoms that a fast quench leaves. U is the level at which a charge gains an electron less that at which it loses one. It is given only at sites where every carrier is on or beside the defect, and the spin on the Mn changes in both steps with no bond between anions made or broken, so its mean needn't be the difference of the mean levels. A carrier counts as spread if under about half of it lies in a sphere of 15 atoms' volume. So small a cell can't hold a shallow, hydrogen-like state. A state with no unpaired electron is spin-restricted. Each method has its own state of each charge, which is the lowest that it found, except that one with a spread carrier has to be 0.7 eV lower to count, and one with a carrier trapped elsewhere 0.5 eV. Charges that weren't tried can be lower, as the film itself can trap further carriers. A bond is any contact within 0.45 Å of the covalent radii's sum that no third atom bridges at over 80°. Formation energies have the Fermi level at the method's own valence edge, and exchange atoms with δ-Mn and Si. They leave out what the glass itself gained, where undoing the defect shows a gain. If the Mn held all the change, its formal valence would be the charge plus 4. An atom's spin or share is that in its Voronoi cell.", "charges_tried": ["+1", "0", "−1", "−2"], "site": "3 of 6", "place_angstrom": [6.04, 6.73, 4.68], "bonds_of_the_Si_that_was_there_in_r2scan": "N at 1.68, N at 1.75, N at 1.75, N at 1.75 Å", "the_host_cells_atoms_by_number_of_bonds_in_r2scan": {"N": {"2": 1, "3": 42, "4": 1}, "O": {"2": 22}, "Si": {"4": 44}}, "structure_before_relaxing_made_from_the_r2scan_host": {"lattice_angstrom": [[10.882, 0.043, 0.028], [0.043, 10.531, -0.112], [0.028, -0.112, 10.928]], "positions_angstrom": {"N1": [3.54, 1.75, 7.59], "N2": [4.37, 1.35, 4.31], "N3": [6.91, 5.54, 5.62], "N4": [8.77, 7.48, 9.7], "N5": [7.25, 0.51, 3.97], "N6": [9.35, 7.92, 1.51], "N7": [2.83, 6.59, 3.69], "N8": [6.58, 8.0, 3.61], "N9": [4.87, 3.47, 5.88], "N10": [1.33, 0.74, 10.61], "N11": [2.66, 8.43, 6.0], "N12": [3.5, 10.51, 1.54], "N13": [9.22, 5.3, 0.28], "N14": [0.47, 10.29, 5.78], "N15": [8.69, 10.05, 10.65], "N16": [6.85, 6.48, 1.31], "N17": [10.92, 7.11, 3.71], "N18": [3.89, 5.09, 1.37], "N19": [2.04, 6.16, 10.32], "N20": [1.95, 9.88, 8.11], "N21": [6.34, 1.31, 6.62], "N22": [5.47, 5.63, 9.98], "N23": [1.88, 7.98, 1.6], "N24": [10.77, 5.55, 8.6], "N25": [2.93, 4.0, 3.85], "N26": [4.69, 7.68, 1.34], "N27": [8.09, 1.67, 8.77], "N28": [4.8, 7.43, 5.56], "N29": [6.72, 2.89, 4.08], "N30": [7.58, 9.65, 8.17], "N31": [2.05, 2.85, 5.73], "N32": [10.25, -0.04, 8.55], "N33": [5.35, 5.42, 3.75], "N34": [8.02, 5.11, 8.52], "N35": [9.54, 5.86, 6.01], "N36": [0.86, 2.49, 1.92], "N37": [0.3, 8.65, 10.29], "N38": [3.69, 9.12, 3.49], "N39": [1.55, 3.73, 10.6], "N40": [7.3, 3.44, 10.73], "N41": [10.88, 4.27, 4.09], "N42": [4.73, 9.72, 7.41], "N43": [5.84, 3.13, 8.7], "N44": [8.96, 3.05, 2.29], "O45": [6.29, 0.71, 10.39], "O46": [0.34, 7.77, 7.07], "O47": [1.95, 0.72, 3.89], "O48": [6.03, 8.27, 9.91], "O49": [2.86, 8.91, 10.51], "O50": [10.34, 1.63, 4.09], "O51": [3.95, 7.26, 8.25], "O52": [1.28, 5.48, 6.0], "O53": [9.19, 1.22, 6.46], "O54": [0.64, 2.01, 7.7], "O55": [7.22, 1.41, 1.57], "O56": [8.78, 5.78, 3.1], "O57": [8.95, 8.87, 4.18], "O58": [8.04, 3.49, 6.53], "O59": [10.03, 2.57, 10.71], "O60": [1.28, 5.42, 1.89], "O61": [6.84, 9.31, 5.75], "O62": [6.55, 7.17, 7.9], "O63": [6.74, 9.43, 1.44], "O64": [3.84, 0.51, 9.84], "O65": [0.08, 9.72, 2.98], "O66": [2.2, 4.15, 8.12], "Si67": [9.97, 5.73, 4.25], "Si68": [1.35, 4.88, 9.32], "Si69": [1.69, 7.78, 10.83], "Si70": [1.44, 6.79, 2.74], "Si71": [4.1, 8.18, 6.9], "Si72": [7.39, 8.16, 8.93], "Si73": [6.05, 1.45, 4.75], "Si74": [6.26, 7.97, 1.94], "Si75": [8.14, 5.13, 6.73], "Si76": [8.88, 3.58, 0.58], "Si77": [2.27, 5.05, 0.65], "Si78": [10.57, 2.9, 3.01], "Si79": [2.83, 0.15, 0.1], "Si80": [5.19, 6.1, 0.76], "Si81": [2.08, 2.7, 7.38], "Si82": [3.43, 8.73, 1.81], "Si83": [6.05, 4.27, 4.82], "Si84": [7.97, 2.02, 7.12], "Si85": [0.76, 10.09, 9.39], "Si86": [3.78, 5.25, 3.12], "Si87": [1.28, 9.05, 6.69], "Si88": [0.08, 6.16, 6.92], "Si89": [3.43, 7.88, 4.6], "Si90": [3.47, 0.17, 8.29], "Si91": [5.33, 7.04, 9.05], "Si92": [7.73, 2.02, 2.98], "Si93": [10.62, 0.82, 7.11], "Si94": [6.78, 2.12, 9.77], "Si95": [1.5, 4.24, 4.89], "Si96": [6.36, 10.09, 7.05], "Si97": [6.67, 4.49, 9.46], "Si98": [7.17, 0.12, 0.64], "Si99": [3.39, 0.25, 3.37], "Si100": [0.43, 0.3, 4.22], "Si101": [3.54, 2.79, 4.89], "Si102": [10.03, 8.44, 3.06], "Si103": [8.55, 6.32, 1.54], "Si104": [0.7, 2.42, 0.31], "Si105": [5.05, 2.54, 7.3], "Si106": [9.27, 5.8, 9.52], "Si107": [8.68, 0.1, 9.11], "Si108": [9.56, 8.53, 10.86], "Si109": [7.42, 9.37, 4.25], "Mn110": [6.04, 6.73, 4.68]}}, "gap_in_hse06_ev": 4.23, "gap_in_r2scan_ev": 3.28, "levels": [{"charges": "+1/0", "above_valence_edge_in_hse06_ev": 0.36, "below_conduction_edge_in_hse06_ev": 3.88, "above_valence_edge_in_r2scan_ev": -0.24, "notes_on_hse06": ["Here a carrier lies mainly on the film's atoms beyond the defect's first neighbours at charge +1, in a trap that the film has anyway or that the defect made."]}, {"charges": "0/−1", "above_valence_edge_in_hse06_ev": 0.81, "below_conduction_edge_in_hse06_ev": 3.42, "above_valence_edge_in_r2scan_ev": 0.65}, {"charges": "−1/−2", "above_valence_edge_in_hse06_ev": 2.74, "below_conduction_edge_in_hse06_ev": 1.5, "above_valence_edge_in_r2scan_ev": 2.4}], "vertical_levels": [{"from_charge": "0", "to_charge": "−1", "above_valence_edge_in_hse06_ev": 1.87, "below_conduction_edge_in_hse06_ev": 2.36}, {"from_charge": "−1", "to_charge": "−2", "above_valence_edge_in_hse06_ev": 3.69, "below_conduction_edge_in_hse06_ev": 0.55}, {"from_charge": "−2", "to_charge": "−1", "above_valence_edge_in_hse06_ev": 1.81, "below_conduction_edge_in_hse06_ev": 2.43}], "u_by_charge_in_hse06_ev": {"−1": 1.92}, "states_in_hse06": [{"charge": "+1", "unpaired_electrons": 2, "carriers": "some trapped elsewhere in the film", "lowest_of_the_charges_tried_at_fermi_levels": "below 0.36 eV", "formation_energy_in_r2scan_ev": 3.44, "correction_included_in_hse06_ev": 0.35, "bonds_of_the_added_Mn": "N at 1.76, N at 1.85, N at 1.87, N at 1.88 Å", "atoms_with_most_spin": [{"atom": "Mn110", "spin": 2.89}, {"atom": "N36", "spin": -0.84, "from_the_added_atom_angstrom": 7.4, "bonds": "Si at 1.72, Si at 1.72 Å"}], "other_minima": [{"uncorrected_energy_over_this_in_hse06_ev": 0.0, "unpaired_electrons": 4}], "unpaired_electrons_tried_in_either_method": [0, 2, 4], "starts": {"HSE06": 4, "r²SCAN": 17}, "largest_force_ev_per_angstrom": 0.031, "relaxed_positions_of_atoms_that_moved_over_0.15_angstrom": {"N3": [6.87, 5.4, 5.77], "N8": [6.48, 8.2, 3.51], "O58": [8.24, 3.43, 6.53], "Mn110": [6.2, 6.79, 4.73]}}, {"charge": "0", "unpaired_electrons": 3, "carriers": "on or beside the defect", "lowest_of_the_charges_tried_at_fermi_levels": "above 0.36 eV and below 0.81 eV", "formation_energy_in_r2scan_ev": 3.21, "bonds_of_the_added_Mn": "N at 1.77, N at 1.85, N at 1.87, N at 1.88 Å", "atoms_with_most_spin": [{"atom": "Mn110", "spin": 2.89}], "other_minima": [{"uncorrected_energy_over_this_in_hse06_ev": 0.01, "unpaired_electrons": 5, "carriers": "some trapped elsewhere in the film"}], "unpaired_electrons_tried_in_either_method": [1, 3, 5], "starts": {"HSE06": 2, "r²SCAN": 17}, "largest_force_ev_per_angstrom": 0.013, "relaxed_positions_of_atoms_that_moved_over_0.15_angstrom": {"N3": [6.87, 5.39, 5.78], "N8": [6.48, 8.19, 3.52], "O58": [8.24, 3.43, 6.55], "Mn110": [6.21, 6.79, 4.73]}}, {"charge": "−1", "unpaired_electrons": 4, "carriers": "on or beside the defect", "lowest_of_the_charges_tried_at_fermi_levels": "above 0.81 eV and below 2.74 eV", "formation_energy_in_r2scan_ev": 3.86, "correction_included_in_hse06_ev": 0.21, "bonds_of_the_added_Mn": "N at 1.84, N at 1.90, N at 1.91, N at 2.09 Å", "atoms_with_most_spin": [{"atom": "Mn110", "spin": 3.71}], "unpaired_electrons_tried_in_either_method": [0, 2, 4], "starts": {"HSE06": 1, "r²SCAN": 16}, "largest_force_ev_per_angstrom": 0.009, "relaxed_positions_of_atoms_that_moved_over_0.15_angstrom": {"N3": [6.87, 5.34, 5.79], "N8": [6.52, 8.25, 3.48], "N33": [5.38, 5.29, 3.66], "O53": [9.17, 1.06, 6.46], "O58": [8.36, 3.42, 6.57], "O63": [6.67, 9.49, 1.27], "Mn110": [6.34, 6.81, 4.71]}}, {"charge": "−2", "unpaired_electrons": 5, "carriers": "on or beside the defect", "lowest_of_the_charges_tried_at_fermi_levels": "above 2.74 eV", "formation_energy_in_r2scan_ev": 6.26, "correction_included_in_hse06_ev": 0.98, "bonds_of_the_added_Mn": "N at 1.97, N at 1.99, N at 2.01, N at 2.18 Å", "atoms_with_most_spin": [{"atom": "Mn110", "spin": 4.54}], "unpaired_electrons_tried_in_either_method": [1, 3, 5], "starts": {"HSE06": 1, "r²SCAN": 15}, "largest_force_ev_per_angstrom": 0.015, "relaxed_positions_of_atoms_that_moved_over_0.15_angstrom": {"N3": [6.91, 5.22, 5.84], "N8": [6.64, 8.31, 3.39], "N33": [5.37, 5.25, 3.64], "O53": [9.15, 0.99, 6.46], "O58": [8.54, 3.38, 6.62], "O63": [6.57, 9.51, 1.16], "Si74": [6.24, 8.08, 1.84], "Si75": [8.22, 4.98, 6.76], "Mn110": [6.45, 6.82, 4.7]}}]}